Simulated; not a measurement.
{"formula": "V3CrGa2N2", "space_group": "P3m1", "property": "magnetic ground state among collinear orders", "method": {"name": "r²SCAN", "program": "dft", "known_error": "On metals of V to Ni other than oxides and halides in our tests, it told rightly whether a magnet has a net moment or is an antiferromagnet in 82 of 96, made strong magnets' net moments 14% too large on average, and gave moments to 13 of 22 that have no magnetic order. Its competing phases and elements may have used any of our builds. Put on one zero, their energies agreed within 0.13 meV per atom in nine of ten, but about one magnetic run in fifty ended in another state."}, "notes": ["The moments are spins alone, and a site's is that within a sphere whose radius is about 0.4 of its atom's shortest bond.", "A label such as V1 counts that element's sites, in the structure's order.", "Plain r²SCAN's moments in the antiferromagnetic metals that we tested were about right where the measured ones are large, but 1 to 2 μB too high where those are about 2 μB or less. Plain r²SCAN also gives moments, small or large, to many metals that have no magnetic order."], "caution": "Some of these results are doubtful; see the notes after them.", "structure": {"cell": {"a": 2.873, "c": 13.051}, "sites": [["V", "1a", 0, 0, 0], ["V", "1a", 0, 0, 0.3241], ["V", "1b", "1/3", "2/3", 0.4961], ["Cr", "1b", "1/3", "2/3", 0.8191], ["Ga", "1a", 0, 0, 0.6573], ["Ga", "1b", "1/3", "2/3", 0.162], ["N", "1c", "2/3", "1/3", 0.4093], ["N", "1c", "2/3", "1/3", 0.9058]], "relaxed_in": "r²SCAN", "starting_structure": "a calculated one from the Open Quantum Materials Database"}, "values": {"magnetic_order": "antiferromagnetic", "kind_of_order_is_decided_in_this_method": true, "net_moment_μB_per_formula_unit": 0.0, "site_moments_μB": {"V1": [1.19, -1.19], "V2": [0.42, -0.42], "V3": [0.81, -0.81], "Cr": [2.16, -2.16]}, "list_of_orders": [{"order": "the ground state's order (spins opposed in 2/3 of the V1–V1 pairs at 2.87 Å, 1/3 of the Cr–V1 pairs at 2.89 Å, all at 4.07 Å and 1/3 of the V1–V3 pairs at 6.68 Å)", "energy_meV_per_magnetic_atom": -52}, {"order": "spins opposed in 2/3 of the V1–V1 pairs at 2.87 Å, 1/3 of the Cr–V1 pairs at 2.89 Å, all at 4.07 Å and 2/3 of the V1–V3 pairs at 6.68 Å", "energy_meV_per_magnetic_atom": -44}, {"order": "spins opposed in 2/3 of the V1–V1 pairs at 2.87 Å, 2/3 of the Cr–V1 pairs at 2.89 Å, none at 4.07 Å and 1/3 of the V1–V3 pairs at 6.68 Å (0.4 to 0.8 μB on V)", "energy_meV_per_magnetic_atom": -30}, {"order": "parallel spins (0.3 μB on only half of the V)", "energy_meV_per_magnetic_atom": 0}]}, "ground_state": {"method": "r²SCAN", "program": "dft", "energy_above_hull_meV_per_atom": 47}, "notes_on_the_results": {"notes": ["By their coarse meshes of k-points, the list's energies can be several meV off.", "Spins are opposed in 2/3 of the Cr–Cr pairs at 2.87 Å and in 2/3 of the V1–V1 pairs at 2.87 Å. The pairs that N bridges at over 140° are V–N–V at 4.01 Å (180°), all opposed; and Cr–N–V at 4.07 Å (178°), all opposed.", "This is the lowest state found from 22 collinear starts. The list's distances and energies, per magnetic atom, are from rougher runs with fewer k-points, on one structure close to the final one. With the two compared states relaxed and with the full k-points, this state lies 36 meV per magnetic atom below the state whose large Cr spins are parallel. The list leaves out further states, from +1.3 up. The atoms that count as magnetic here are 2/3 of the V and all of the Cr.", "In its magnetic order, a distortion strains the crystal by up to 1.2% and shifts atoms by up to 0.07 Å, which is averaged out in the structure that is given. Before that averaging, Cr has 3 N (2 at 1.99 and 1 at 2.05 Å); V1 has 3 N (2 at 2.05 and 1 at 2.10 Å)."]}}